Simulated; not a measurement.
{"step": "Al(CH3)2Cl* → Al(CH3)2* + Cl*", "face": "Mo(110)", "about": "Part of a network of reactions for the thermal atomic layer deposition of Mo on itself. The slab was cut from the crystal at rev-vdW-DF2's lattice (a = 3.149 Å), and is 6.7 Å thick, with its lowest 50% of atoms held. In rev-vdW-DF2's tests of this slab with Cl, CO and an adatom, a finer k-mesh than the energies' moved an energy of adsorption by up to 0.03 eV (1.5%), a wider cell (where the site was the same) by 0.02 eV (0.8%), and more held layers by 0.02 eV (0.9%), where the percentages are of those energies' mean size. ", "method": "Plane-wave PAW DFT in our DFT code. rev-vdW-DF2 made the structures and vibrations, from starts that learned potentials proposed, and r²SCAN+rVV10, optB88-vdW and RPBE are single points on those structures. optB88-vdW is close kin to rev-vdW-DF2, so their agreement shows little, and RPBE has no dispersion, so it binds large fragments too weakly. A star marks what is adsorbed. Each fragment is alone in its cell on a clean face, where a film that grows is crowded and rough. Energies are electronic, with no zero-point energy unless they say so. The slab is Mo64, with its lowest 32 atoms held, in a cell of 1.12 nm² by 25 Å, with a dipole correction. Its k-mesh is 2×2 shifted for structures and 3×3 for energies, which are extrapolated from a Gaussian smearing of 0.2 eV. Each energy had a search for lower electronic states. rev-vdW-DF2's also tested for a magnet, and the other methods have spin only where it found one. Wavenumbers are with the slab held still, so by the reduced mass the stretch of a bond to one of its atoms is too low, by up to about half where that atom is much the lighter. Reactants and products are each at their lowest found, and apart, from runs that aren't among those timed here. For a metal complex that any cycle doses, a whole silane, H2, O2, O3 and N2O, that is only among the forms in which it lands from the gas. Free molecules and solids were relaxed in rev-vdW-DF2 too, in cells and meshes of their own, and each method has one cutoff for them and the slab. Atoms count as bonded within 1.22 times the sum of their covalent radii plus 0.1 Å, and hollows of different stacking aren't told apart.", "search": "The learned potential PET-MAD began 18 scans and 40 guesses with the bonds half made, and refined the lowest, which it also tried at 24 other places. Another learned potential climbed from 32 copies of the lowest tops. DFT tried 3 of the lowest paths, and a lower one may exist. Moves between sites and conformers are taken to be faster than the step. One calculator jumped between all these structures, which is the likely cause of any warning on its trajectory's energy.", "known_errors": ["Against 15 barriers of small molecules on Ru, Rh, Ir and NiAl, derived from measurements (three are those of functionals that match molecular beams, one of them RPBE), the mean absolute error was 0.41 eV (46% of the mean size) in rev-vdW-DF2, 0.50 (55%) in r²SCAN+rVV10, 0.35 (39%) in optB88-vdW and 0.16 (18%) in RPBE. On average rev-vdW-DF2 put the 7 from the gas 0.56 eV (77%) too low, the 5 splittings on the surface 0.29 eV (31%) too low and the 3 recombinations 0.28 eV (22%) too high. In rev-vdW-DF2, 29 differences between them of over 0.2 eV (0.87 on average) were 58% off, and 86% had the right sign. So rev-vdW-DF2 missed our pass mark (0.2 eV and 25%, with differences under 50% off and 85% right in sign). RPBE met it. Trends between faces are barely tested. No measured case had a halogen, a precursor or a large ligand, or was on Mo or a silicide.", "In all 26 whole reactions that were checked against tabulated enthalpies (of metal halides, carbonyls and RuO₄), all four methods put the way from the gaseous precursor to the film too far uphill, by a mean 1.6 to 1.9 eV a molecule (47% to 57% of the mean size). Their spread doesn't show this error, and how it's shared among the steps is unknown.", "A random 162 steps were searched again on PET-MAD alone, about three times as hard and from another seed. In rev-vdW-DF2 its top was over 0.1 eV lower (about 14% of a typical barrier) in 24, and that much higher in 11. Only 10 of the lower ones were converged saddles that lead to the products, and those were at most 0.5 eV lower.", "As a test of the program alone, VASP made r²SCAN+rVV10 single points on the same structures for 1099 steps of smaller fragments without spin. Its barriers differed from our DFT code's by a mean 0.004 eV (0.6% of their mean size), and by at most 0.03."], "outcome": "The top is a saddle that was converged on DFT's forces, with a negative curvature along its mode. DFT relaxations from its two sides gave the structures before and after it. Those could stop at 0.05 eV/Å, so either may be a shelf and no true minimum.", "top_above_the_reactants_eV": {"rev-vdW-DF2": 0.01, "r²SCAN+rVV10": 0.02, "optB88-vdW": 0.01, "RPBE": 0.02, "range": "0.01 eV, of values near zero (0.01 eV without RPBE)"}, "top_above_the_free_molecule_eV": {"rev-vdW-DF2": -2.0, "r²SCAN+rVV10": -2.29, "optB88-vdW": -1.95, "RPBE": -0.78, "range": "1.51 eV, 86% of their mean size (0.34 eV without RPBE)", "signs": "agree"}, "reaction_energy_eV": {"rev-vdW-DF2": -0.43, "r²SCAN+rVV10": -0.41, "optB88-vdW": -0.41, "RPBE": -0.52, "range": "0.11 eV, 25% of their mean size (0.02 eV without RPBE)", "signs": "agree"}, "rates": {"about": "By transition-state theory, at kT/h over the highest in free energy of the top and the two sides, with no tunnelling, diffusion or count of equivalent paths. Where two fragments meet, a constant is per site, and is to be multiplied by both coverages. The adsorbate's atoms vibrate harmonically on a rigid slab, with imaginary modes and those under 50 cm⁻¹ raised to that, which understates the entropy of what is loosely bound.", "°C": [200, 300, 400], "forward": {"rev-vdW-DF2_zero_point_change_to_the_top_eV": -0.01, "rev-vdW-DF2_prefactor_over_the_top_at_300_°C_per_s": "5.1e+12", "log10_rate_constant_per_s": {"rev-vdW-DF2": [12.6, 12.7, 12.7], "r²SCAN+rVV10": [12.5, 12.6, 12.6], "optB88-vdW": [12.6, 12.7, 12.7], "RPBE": [12.6, 12.6, 12.7], "range": [0.1, 0.1, 0.1], "range_without_RPBE": [0.1, 0.1, 0.1]}}, "backward": {"rev-vdW-DF2_zero_point_change_to_the_top_eV": -0.01, "rev-vdW-DF2_prefactor_over_the_top_at_300_°C_per_s": "9.9e+11", "log10_rate_constant_per_s": {"rev-vdW-DF2": [7.4, 8.2, 8.8], "r²SCAN+rVV10": [7.5, 8.3, 8.8], "optB88-vdW": [7.6, 8.4, 8.9], "RPBE": [6.5, 7.4, 8.1], "range": [1.1, 1.0, 0.8], "range_without_RPBE": [0.2, 0.2, 0.1]}}, "from_the_gas": {"about": "Of an ideal gas that is trapped at every collision, and then either leaves or takes this step, on 15 sites a nm².", "collisions_per_site_and_s_at_10_Pa": [8400.0, 7600.0, 7000.0], "log10_chance_per_collision": {"rev-vdW-DF2": [0.0, 0.0, 0.0], "r²SCAN+rVV10": [0.0, 0.0, 0.0], "optB88-vdW": [0.0, 0.0, 0.0], "RPBE": [0.0, 0.0, -0.3], "range": [0.0, 0.0, 0.3], "range_without_RPBE": [0.0, 0.0, 0.0]}}}, "in_rev-vdW-DF2": {"apart": {"Al(CH3)2Cl*": "Al to 3 Mo; Cl to 1 Mo", "Al(CH3)2*": "Al to 4 Mo; C to 1 Mo", "Cl*": "Cl to 3 Mo"}, "along_the_path": {"before": {"eV_against_the_top_on_the_structures_mesh": -0.01, "parting_Al1–Cl10_Å": 2.33, "bonded": "Al to 3 Mo; Cl to 1 Mo"}, "top": {"eV_against_the_top_on_the_structures_mesh": 0.0, "parting_Al1–Cl10_Å": 2.48, "bonded": "Al to 3 Mo; Cl to 1 Mo"}, "after": {"eV_against_the_top_on_the_structures_mesh": -0.5, "parting_Al1–Cl10_Å": 3.87, "bonded": "Al to 4 Mo; C to 1 Mo; Cl to 3 Mo"}}, "at_the_top": {"bonds_to_the_slab_Å": {"Al1–Mo(s)": [2.7, 2.72, 2.73], "Cl10–Mo(s)": [2.54]}, "own_bonds_Å": {"Al1–C2": 1.99, "Al1–C6": 1.99, "Al1–Cl10": 2.48}, "bader_charge_e": -0.32, "bader_charges_e": {"Al1": 1.85, "C2": -0.75, "C6": -0.75, "Cl10": -0.72}, "work_function_eV": {"clean": 4.84, "with_it": 4.35}, "d_band_centre_of_the_bonded_atoms_when_clean_eV": -0.21, "largest_move_of_a_slab_atom_Å": 0.11, "wavenumbers_cm-1": "44i 44 94 118 121 134 153 159 223 224 239 249 523 528 607 627 637 657 1197 1202 1320 1331 1375 1382 2706 2717 2940 2940 3008 3009", "structure_Å": "Al1 0.00 0.00 2.18; C2 -0.50 -1.79 2.89; H3 -1.43 -1.69 3.47; H4 0.32 -2.11 3.55; H5 -0.67 -2.66 2.21; C6 1.53 1.07 2.87; H7 2.11 0.40 3.53; H8 1.13 1.92 3.45; H9 2.29 1.52 2.19; Cl10 -2.00 1.45 2.35; Mo(s) -0.39 -1.72 0.10; Mo(s) -1.28 0.90 -0.03; Mo(s) 1.48 0.93 0.10"}}, "doubts": ["Some of these results are doubtful; see the notes after them."], "notes_on_the_results": {"doubts": ["On PET-MAD the molecule broke as it landed in 57 of 112 tries, so it probably also has a faster way to split than this one."]}, "run_times": ["a search for a fragment's poses with the learned potential PET-MAD (74 atoms): 514 s on 16 vCPUs (AMD EPYC).", "a search for a step's saddles with the learned potential PET-MAD (74 atoms): 1,212 s on 16 vCPUs (Intel Xeon).", "rev-vdW-DF2 search for a saddle and its ends in our DFT code, with the learned potential PET-MAD choosing the steps, 2 runs (74 atoms): 743 to 3,349 s each on 16 vCPUs (Intel Xeon).", "rev-vdW-DF2 relaxation of a slab in our DFT code (64 atoms): 29 s on 16 vCPUs (AMD EPYC).", "rev-vdW-DF2 single point on a slab in our DFT code, with a search for lower electronic states, 3 runs (64 to 74 atoms): 20 to 1,030 s each on 16 vCPUs (AMD EPYC, Intel Xeon).", "r²SCAN+rVV10 single point on a slab in our DFT code, with a search for lower electronic states, 2 runs (64 to 74 atoms): 166 to 195 s each on 16 vCPUs (AMD EPYC).", "optB88-vdW single point on a slab in our DFT code, with a search for lower electronic states, 2 runs (64 to 74 atoms): 41 to 180 s each on 16 vCPUs (AMD EPYC, Intel Xeon).", "RPBE single point on a slab in our DFT code, with a search for lower electronic states, 2 runs (64 to 74 atoms): 45 to 261 s each on 16 vCPUs (AMD EPYC, Intel Xeon).", "searches for saddles and their ends with a learned potential, and not DFT (74 atoms): 25 s on one shared H100.", "rev-vdW-DF2 force constants of an adsorbate by finite differences in our DFT code, 2 runs (74 atoms): 410 to 1,474 s each on 16 vCPUs (AMD EPYC, Intel Xeon)."]}